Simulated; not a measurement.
{"formula": "Ba2AgTeO6", "space_group": "I4/m", "property": "lattice thermal conductivity", "of": {"temperature_K": 600}, "method": {"name": "the phonons' Boltzmann equation with three-phonon, four-phonon and isotope scattering but none by spins, and wave-like tunnelling between branches, on forces from r²SCAN", "program": "The DFT code, phono3py 4.13 and FourPhonon 1.3, with our own scripts for the force constants", "known_error": "In our tests near 300 K, some in PBEsol, crystals that were too anharmonic for this method or had imaginary modes came out at 0.3 to 4 times the measured value."}, "notes": ["The crystal is taken as perfectly ordered, and any mixing of its elements on one kind of site, as in a solid solution, would usually lower the conductivity, and greatly if their masses differ widely.", "An element's sites are numbered in the order in which the structure lists them.", "Wavevectors q are in the reciprocal axes of the conventional cell.", "The values leave out spin–orbit coupling.", "The remaining notes are on the crystal's structure and ground state.", "r²SCAN can choose the wrong magnetic order, or give one to a crystal that really has none."], "caution": "Some of these results are doubtful; see the notes after them.", "structure": {"cell": {"a": 5.741, "c": 8.952}, "sites": [["Ag", "2a", 0, 0, 0], ["Ba", "4d", 0, 0.5, 0.25], ["Te", "2b", 0, 0, 0.5], ["O", "4e", 0, 0, 0.2858], ["O", "8h", 0.2197, 0.3081, 0]], "relaxed_in": "r²SCAN", "starting_structure": "a calculated one, made by putting other elements into a structure from the Materials Project or the Crystallography Open Database and relaxing it with the learned potential PET-OMat"}, "values": {"conductivity_W_per_m_K": null}, "ground_state": {"method": "r²SCAN", "program": "dft", "energy_above_hull_meV_per_atom": 0, "magnetic_order": "antiferromagnetic"}, "notes_on_the_results": {"notes": ["The conductivity isn't settled, since at 600 K the calculated widths of its phonons are on average 9.2% of their frequencies, and we trust this perturbation theory only up to 8%. The fitted force constants give no imaginary phonon.", "The solution itself came to 1.36 W/(m K), as a mean over directions. That and the figures below may be far off, and count as no values. In our tests, crystals that were too anharmonic mostly came out at 0.4 to 0.9 times their measured conductivities, but CuI at 4 times. The force constants were fitted to the forces in 64 randomly displaced supercells, with Born charges found by perturbation theory with PBEsol+U, on the crystal as relaxed in that, with a U of 5 eV on Ag.", "By direction, the solution came to 1.56 W/(m K) in the plane of a and b, and 0.96 along c.", "The forces are those of the antiferromagnetic state that was calculated, at 0 K. Its spins then have less symmetry than the crystal, so the fit averages the force constants over their domains, and misses the harmonic forces by 2.3%. Heat that the spins carry is left out, and so is their scattering of phonons. That scattering would lower the lattice's part, above all where the spins are disordered. In our test at 300 K, MnF₂, MnO and MnTe, and NiO and Fe₂O₃ with a U, came out at 0.7 to 1.4 times their measured conductivities, but Cr₂O₃ at 3.4 times.", "The heat capacity is 2.67 MJ/(m³ K). In displacements as large as classical thermal motion's, the cubic forces are 27% of the harmonic ones. The strongest bonds set that figure, which says little of a loosely held atom. Over all the modes, most of which carry little heat, the phonons' widths are on average 9.2% of their frequencies. Four-phonon collisions make 25% of the scattering of those that carry the heat.", "Half of the heat is carried by phonons below 53 cm⁻¹, and nine tenths below 178, in a spectrum that reaches 666 and whose widest gap runs from 412 to 507. Half is carried by free paths of over 5.5 nm, in modes that hold 1.0% of the heat capacity. Half is carried by phonons that are faster than 2.1 km/s, and half by those that live longer than 2.5 ps. These medians follow whichever modes still carry the heat, so more scattering can raise them.", "By frequency, in steps of 100 cm⁻¹ from zero, the shares of the heat are 73, 19, 1, 2, 0 and 5%, with 1% above 600. By branch, counted from the lowest at each wavevector, the first 6 carry 17, 25, 26, 2, 2 and 2%, and the other 24 together 26%.", "These are the 8 modes with the largest shares of the heat on this mesh of 810 wavevectors, each with its number of equivalent wavevectors, its frequency, speed and lifetime, and their joint share: branch 3 at q = (1/9, 0, 0), ×4, 35 cm⁻¹, 5.2 km/s, 10.0 ps, 6.7%; branch 3 at q = (1/9, 0, 1/5), ×8, 45 cm⁻¹, 4.3 km/s, 4.2 ps, 3.7%; branch 3 at q = (1/9, 1/9, 0), ×4, 46 cm⁻¹, 4.8 km/s, 6.6 ps, 3.3%; branch 3 at q = (0, 0, 1/5), ×2, 31 cm⁻¹, 4.1 km/s, 12 ps, 2.9%; branch 2 at q = (1/9, 0, 0), ×4, 17 cm⁻¹, 2.6 km/s, 18 ps, 2.9%; branch 2 at q = (1/9, 0, 1/5), ×8, 24 cm⁻¹, 2.4 km/s, 9.6 ps, 2.6%; branch 1 at q = (1/9, 0, 0), ×4, 14 cm⁻¹, 2.2 km/s, 19 ps, 2.2%; branch 1 at q = (1/9, 0, 1/5), ×8, 22 cm⁻¹, 2.1 km/s, 9.9 ps, 2.1%. The modes nearest Γ also stand for the longer waves that the mesh misses, so their shares, and those of the lowest frequencies, depend on the mesh. The four-phonon rates are sampled at random, so the lifetime and share of a mode that is scattered mostly that way can be far off.", "It would be 27% higher without four-phonon scattering, the same with one isotope of each element, and the same by relaxation times, which treat every collision as resisting the flow. Tunnelling between modes gives 28% of it, or 0.38 W/(m K), which is left out of the shares of the heat above. Our own correction for the longest sound waves, which phono3py's mesh samples poorly, gives 10% of the conductivity. In grains of 100 nm, whose walls scatter every phonon, it is 1.24 W/(m K), or 91% as much. That includes 0.38 W/(m K) of tunnelling, which was calculated again with the walls' scattering added to the modes' widths. Of the heat in those grains, tunnelling aside, half is carried below 61 cm⁻¹ and nine tenths below 190, and the lowest three branches carry 63%. With tunnelling, the conductivity within such a grain is 1.42 W/(m K) along a, 1.42 along b and 0.87 along c. Tunnelling isn't calculated again for the mean values without four-phonon scattering and with one isotope of each element, but is held at 0.38 W/(m K).", "By the fitted force constants, the lowest optical mode at Γ is 102 cm⁻¹, with 89% of its kinetic energy on O (52% on O2 and 36% on O1) and 11% on Ba; and the lowest mode of the waves that double the cell, at q = (1/2, 0, 1/2), is 59 cm⁻¹, with 62% of its kinetic energy on Ba, 25% on O (20% on O2) and 13% on Ag. A mode can be low because its atoms are heavy, so these shares needn't show which atom is held most loosely.", "At 600 K its phonons are strongly damped. Heat then also shifts their frequencies, which is left out, and can change the value by a third or more.", "A separate calculation of its harmonic spectrum, by frozen waves, found no imaginary mode at its own wavevectors.", "The remaining notes are on the crystal's structure and ground state.", "Without a U, the gap in r²SCAN of a compound with moments on an open d shell can be several times too narrow."]}, "run_times": {"this_property": ["Drawing of randomly displaced supercells: 2 s on 4 vCPUs (AMD EPYC).", "r²SCAN single point, 68 runs (spin-polarised): from 35 s (60 atoms, 16 k-points) to 5.2 min (100 atoms, 48 k-points) on 16 vCPUs (AMD EPYC), summing to 1.9 h.", "PBEsol+U single point, 4 runs (20 atoms, spin-polarised): from 14 s (24 k-points, light settings) to 24 s (32 k-points) on 4 vCPUs (AMD EPYC), summing to 74 s.", "PBEsol+U single point, 2 runs (20 atoms, spin-polarised): 21 s (144 k-points) and 28 s (192 k-points) on 16 vCPUs (AMD EPYC).", "PBEsol+U search for the lowest filling of the orbitals, 2 runs (20 atoms, 12 k-points, spin-polarised, light settings): 14 to 25 s each on 4 vCPUs (AMD EPYC).", "PBEsol+U relaxation (20 atoms, 75 k-points, spin-polarised, 6 steps): 24 s on 16 vCPUs (AMD EPYC).", "PBEsol+U single point with band energies, 2 runs (20 atoms, 144 k-points, spin-polarised): 26 s (bands at 60 k-points) and 54 s (bands at 275 k-points) on 16 vCPUs (AMD EPYC).", "PBEsol+U DFPT permittivity and Born charges with their ground state (20 atoms, 144 k-points, 600-point k-mesh for the field's response in a reduced basis, spin-polarised): 5.2 min on 32 vCPUs (AMD EPYC).", "phono3py and FourPhonon, phonon Boltzmann transport with three-phonon scattering and randomly sampled four-phonon processes, after a fit of force constants to given forces (10 atoms, 810 three-phonon q-points): 2.0 min on 16 vCPUs (AMD EPYC).", "Together these used 35 vCPU-hours."]}}